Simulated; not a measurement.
{"formula": "NaPt3B", "space_group": "P6/mmm", "property": "Seebeck coefficient against doping and temperature", "of": {"carriers": "electrons"}, "method": {"name": "Boltzmann equation at a constant relaxation time, on r²SCAN's bands with spin–orbit coupling", "program": "The DFT code and BoltzTraP2 26.3.1", "known_error": "In our tests on six undoped semimetals at 300 K, it had the wrong sign in four, and missed the measured coefficients by 9 to 177 μV/K. In later tests with the DFT code on ScAs and WSi₂, whose bands overlap by over 1 eV, it had the right signs, and missed their small coefficients by up to 7 μV/K. Our only test on a doped crystal whose bands overlap by over 0.1 eV in r²SCAN was Cu₃SbSe₄, which is really a semiconductor, and there it missed measured coefficients by up to 340 μV/K."}, "notes": ["Each mass is that of one parabolic band with as many electrons and the same conductivity or Seebeck coefficient. Those are of the electrons alone, and count the undoped crystal's own among them.", "The values without an axis are for grains of all orientations side by side.", "While one sign of carrier conducts, the coefficient depends on how the relaxation time changes with energy, and not on its length. The second set of values has scattering in proportion to the density of states, which in doped crystals missed measurements by more, nearly always falling short, and sometimes had the wrong sign. Among undoped semimetals it had the measured sign in CoSi, NbP, NbAs, TaAs and ScAs, but on r²SCAN's bands not in Fe₂VAl.", "Doping only moves the Fermi level in the static crystal's bands, which is crude at 10²¹ per cm³. Phonon drag and polarons are left out, and whether the crystal can be so doped or so heated isn't calculated."], "caution": "Some of these results are doubtful; see the notes after them.", "values": {"seebeck_coefficient_microvolt_per_K": null}, "structure": {"cell": {"a": 5.56, "c": 5.523}, "sites": [["Na", "1a", 0, 0, 0], ["Na", "1b", 0, 0, 0.5], ["Pt", "6i", 0.5, 0, 0.2577], ["B", "2c", "1/3", "2/3", 0]], "relaxed_in": "r²SCAN", "starting_structure": "a calculated one from the Materials Project"}, "ground_state": {"method": "r²SCAN", "program": "dft", "energy_above_hull_meV_per_atom": 0, "magnetic_order": "none"}, "notes_on_the_results": {"notes": ["The interpolation puts a band edge 72 meV beyond every calculated level, which is more than our check allows. So the figures are only a guide, and aren't counted as this crystal's values.", "The undoped crystal's own electrons and holes change the coefficient by 10 μV/K or more up to 10²¹ per cm³ at 300 K, up to 10²¹ at 600 K and up to 10²¹ at 900 K, and the second set's often at heavier doping and lower temperature too. Those values hang on the overlap, and on giving electrons and holes the same relaxation time. r²SCAN can close a real gap.", "The bands have an overlap of 1.69 eV, against an overlap of 1.87 eV without spin–orbit coupling. A narrow gap or an overlap can change much with the method, and these results with it.", "Within 0.3 eV of their bottom, the conduction bands have minima at a point near k = (0.33, 0.33, 0.29) (4 valleys). Here k is in the reciprocal axes of the conventional cell. Valleys with a barrier of under 15 meV between them count as one.", "BoltzTraP2 interpolated the bands from 692 k-points that symmetry leaves distinct, and misses further points in and around the overlap by about 8 meV.", "If the real crystal has a gap, even HSE06 may leave it too narrow or closed, since the structure was relaxed without one, which can move the bonds that set it.", "The undoped values hang on the overlap, and the coefficient above all on the assumption that electrons and holes have the same relaxation time. At 300 and 600 K the two sets disagree even in its sign, so the bands alone don't settle it.", "The highest power factor is sought among the dopings of 10¹⁷ to 10²¹ per cm³ that give the coefficient the carriers' own sign, and leave the Fermi level within 0.5 eV of the overlap. At 300, 600 and 900 K it is still rising at one of those limits. At 300, 600 and 900 K its coefficient is under 100 μV/K in size, so the carriers' own conduction of heat would leave a poor thermoelectric.", "The remaining notes are on the crystal's structure and ground state.", "Learned potentials relaxed some other structures of this formula and put them higher, and DFT didn't calculate them, so one may still be lower."]}, "run_times": {"this_property": ["r²SCAN+SOC single point with band energies, 4 runs (10 atoms, 8×8×8 k-mesh): from 13 s (bands at 32 k-points) to 49 s (bands at 248 k-points) on 16 vCPUs (AMD EPYC), summing to 2.3 min.", "BoltzTraP2, band interpolation and Boltzmann transport (10 atoms, 16 bands, 692 irreducible k-points): 40 s on 4 vCPUs (AMD EPYC).", "BoltzTraP2, band interpolation and search for valleys (10 atoms, 16 bands, 692 irreducible k-points): 30 s on 4 vCPUs (AMD EPYC).", "Together these used 41 vCPU-minutes."]}}